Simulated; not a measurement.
{"formula": "Nd2Te3", "space_group": "Pnma", "property": "the gap's shift by zero-point motion and by warming, and its slope", "method": {"name": "the gap with temperature, starting from the crystal as relaxed in r²SCAN+rVV10", "program": "VASP 6.6.1; our DFT code; the learned potential PET-OMat", "settings": {"functional": "r2SCAN"}, "run_in": "r²SCAN", "in_general": "Second-order perturbation theory (Allen, Heine and Cardona, non-adiabatic) shifts the ground state's band edges by PBEsol's or r²SCAN's harmonic phonons, corrected for long polar waves. Thermal expansion comes from a learned potential, which relaxes the crystal itself, and its effect from the ground state's method. Anharmonicity, spin–orbit coupling and excitons are omitted. PBE's zero-point shifts mostly lie within 25% of measured ones (Miglio and others, 2020), and slopes are usually too gentle. A run that names no functional takes r²SCAN where the tool allows that for the crystal, and otherwise PBEsol. In our tests on 15 crystals, r²SCAN's zero-point shifts were 40% over measured ones at the median. PBEsol's shifts are ABINIT's or Quantum ESPRESSO 7.5's, with our own pseudopotentials. r²SCAN's are VASP's, from displaced supercells. Our scripts join the sums and work out α, the expansion, supercells' force constants and, outside ABINIT, the longest waves.", "caveats": ["Our PAW files hold the 4f electrons of Nd in the core, as those of a trivalent ion, so its 4f moments and levels are left out unless a method treats that shell by name."]}, "structure": {"cell": {"a": 12.294, "b": 4.411, "c": 11.982}, "sites": [["Nd", "4c", 0.0166, 0.25, 0.1874], ["Nd", "4c", 0.1961, 0.25, 0.4985], ["Te", "4c", 0.1193, 0.25, 0.9428], ["Te", "4c", 0.2748, 0.25, 0.1982], ["Te", "4c", 0.4569, 0.25, 0.8764]], "relaxed_in": "r²SCAN+rVV10", "starting_structure": "a measured one from the Crystallography Open Database"}, "values": {"zero-point_shift_of_the_gap_with_r²SCAN's_phonons_in_meV": null, "shift_of_the_gap_at_300_K_from_the_static_crystal's_with_r²SCAN's_phonons_in_meV": null, "change_of_the_gap_with_temperature_near_300_K_with_r²SCAN's_phonons_in_meV/K": null, "change_of_the_gap_with_temperature_near_300_K_at_a_fixed_lattice_with_r²SCAN's_phonons_in_meV/K": null, "zero-point_shift_of_the_gap_at_a_fixed_lattice_with_r²SCAN's_phonons_in_meV": null, "shift_of_the_gap_at_300_K_at_a_fixed_lattice_with_r²SCAN's_phonons_in_meV": null, "band_gap_at_300_K_with_r²SCAN's_phonons_in_eV": null, "Fröhlich_coupling_α_of_the_more_strongly_coupled_carrier_with_r²SCAN's_phonons": null}, "notes_on_the_results": {"notes": ["The gap with temperature, by the non-adiabatic theory of Allen, Heine and Cardona in VASP, with r²SCAN's electrons and harmonic phonons in the ground state's own cell: no result. The long polar waves need the crystal's Born charges, which couldn't be had. In r²SCAN the least direct gap is under our limit of 0.3 eV, below which the response to a field may not be converged."]}, "run_times": {"this_calculation": ["Our DFT code, r²SCAN single point (20 atoms, 72 k-points): 14 s on 16 vCPUs (Intel Xeon).", "Our DFT code, r²SCAN DFPT permittivity and Born charges with their ground state (20 atoms, 72 k-points, 256-point k-mesh for the field's response in a reduced basis): 26 min on 16 vCPUs (Intel Xeon).", "The learned potential PET-OMat, relaxation, and quasi-harmonic phonons in supercells (20-atom unit cell): 2.6 min on 4 vCPUs (Intel Xeon).", "Our DFT code, r²SCAN+rVV10 single point, 4 runs (20 atoms, 72 k-points): 10 to 19 s each on 16 vCPUs, summing to 57 s.", "Our DFT code, r²SCAN+rVV10 single point with band energies, 4 runs (20 atoms, bands at 48 k-points): from 17 s (40 k-points) to 26 s (32 k-points) on 16 vCPUs, summing to 91 s.", "Together these used 7.9 vCPU-hours."]}}